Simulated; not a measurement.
{"formula": "Na3CeY2O6", "space_group": "C2/m", "property": "orbital make-up of the electronic states", "method": {"name": "r²SCAN+U (U = 1 eV on Ce), with Löwdin's projections of the states", "program": "dft", "known_error": "We haven't tested it with a U on an f shell, and without a U another choice of orbitals often changes a share by 10 to 60% of itself, and typically moves a centre by 0.1 eV, or by 0.3 for an early metal's d and 0.7 for a metal's p."}, "notes": ["The DFT code projects the states on free atoms' orbitals, made orthogonal by Löwdin's method, and our own script averages over energy, so counts and shares are approximate.", "A shell's centre is the mean energy of the middle 80% of its filled states, over all its element's atoms, and its marks are the means around their 10% and 90% points. Its count includes its share of the bonds, so a formally empty shell has one too.", "What a shell has below the lowest energy that is counted, as in the 2s bands of N, O and F, is left out, so its count can be short.", "Energies are from the valence-band top, and states are counted down to −12 eV. A shell may have gaps between its marks, so its centre is a mean and needn't be a level. Weight in a distant band can pull a mark far out, and the centre too.", "The U lowers the filled states of the shell that it acts on and raises the empty ones, so these figures depend on its size.", "The shares of the highest filled and the lowest empty state are means over any states that are degenerate with them. Those within 0.3 eV can differ, since a flatter band nearby can outweigh that state.", "The rest of the states lies in shells that aren't named, such as most elements' outer s, or in no orbital, as between the atoms. Most metals' empty p shells aren't projected on, so their neighbours' counts and shares take in part of that weight.", "The d shells of Ce and Y are wide enough to take in part of the neighbours' states, so their weight in the filled states can be too high.", "These states are calculated without spin–orbit coupling, which would split Ce 4f.", "The remaining notes are on the crystal's structure and ground state.", "In our tests on UO₂, CeO₂ and CeF₃, the gap in r²SCAN+U was about 1 to 3 eV too narrow (against the measured gaps in Chen and Kaltsoyannis, J. Phys. Chem. C 126, 11426, 2022; Lukens et al., Chemical Science, 2023; and Itoh et al., Journal of Luminescence, 2009).", "r²SCAN+U can choose the wrong magnetic order, or give one to a crystal that really has none."], "caution": "The crystal's structure or ground state is in some doubt; see the notes after the results.", "structure": {"cell": {"a": 6.01, "b": 10.418, "c": 5.866, "beta": 109.88}, "sites": [["Na", "2a", 0, 0, 0], ["Na", "4g", 0, 0.3288, 0], ["Ce", "2d", 0, 0.5, 0.5], ["Y", "4h", 0, 0.1665, 0.5], ["O", "4i", 0.2256, 0, 0.7158], ["O", "8j", 0.2439, 0.3272, 0.7141]], "relaxed_in": "r²SCAN+U (U = 1 eV on Ce)", "starting_structure": "a calculated one from the Alexandria database"}, "values": {"filled_shells": {"Ce 5d": {"electrons_per_atom": 1.3, "centre_eV": -4.91, "lower_mark_eV": -5.6, "upper_mark_eV": -4.0}, "Ce 4f": {"electrons_per_atom": 1.2, "centre_eV": -0.51, "lower_mark_eV": -3.8, "upper_mark_eV": 0.0}, "Y 4d": {"electrons_per_atom": 1.2, "centre_eV": -4.82, "lower_mark_eV": -5.5, "upper_mark_eV": -3.9}, "O 2p": {"electrons_per_atom": 5.0, "centre_eV": -4.28, "lower_mark_eV": -5.3, "upper_mark_eV": -3.4}}, "shares_within_0.3_eV_of_the_valence_band_top_percent": {"Ce 4f": 98, "Y 4d": 1, "O 2p": 1}, "shares_within_0.3_eV_of_the_conduction_band_bottom_percent": {"Y 4d": 35, "Ce 4f": 25, "Ce 5d": 21, "O 2p": 9, "the rest": 10}, "shares_of_the_highest_filled_state_percent": {"Ce 4f": 99}, "shares_of_the_lowest_empty_state_percent": {"Y 4d": 46, "Ce 5d": 34, "O 2p": 11, "the rest": 8}, "other_spins_edge_below_the_valence_band_top_eV": 3.19, "other_spins_edge_above_the_conduction_band_bottom_eV": 0.07, "top_and_bottom_have_opposite_spins": false}, "ground_state": {"method": "r²SCAN+U", "program": "dft", "energy_above_hull_meV_per_atom": 26, "magnetic_order": "ferromagnetic", "kind_of_order_is_decided_in_this_method": false}, "notes_on_the_results": {"notes": ["The remaining notes are on the crystal's structure and ground state.", "The magnetic order is undecided, since the lowest states are too close to rank with confidence.", "The gap depends on the order: in r²SCAN+U and on the same k-points, another state, with opposed spins and no net moment, has a gap that is 0.05 eV wider.", "The electrons with a U may settle in several states, and this is the lowest that a search found in this cell."]}, "run_times": {"this_property": ["r²SCAN+U single point with density of states (12 atoms, 5×5×5 k-mesh, 1,210-point k-mesh for the density of states, spin-polarised): 69 s on 16 vCPUs (Intel Xeon)."]}}